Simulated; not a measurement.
{"formula": "LiSi2As3", "space_group": "Cc", "property": "refractive index and optical absorption", "method": {"name": "r²SCAN by independent particles, moved to HSE06's gap, without excitons, local fields, phonons or spin–orbit coupling", "program": "dft", "known_error": "In our tests on 54 crystals with direct gaps over 1.2 eV, it missed the refractive index measured below the gap by 3% on average, while Abbe numbers were about a quarter too high, and absorption near the edge was often only half the measured."}, "notes": ["The onsets share the error of HSE06's gap. In our tests on 150 semiconductors to which it gave 1 to 4 eV, HSE06 missed the measured gap by 0.3 eV on average, and was up to about 1 eV too narrow in ionic ones.", "Coordinates of k are in the reciprocal axes of the conventional cell."], "caution": "Some of these results are doubtful; see the notes after them.", "structure": {"cell": {"a": 6.758, "b": 11.993, "c": 6.653, "beta": 107.92}, "sites": [["Li", "4a", 0, 0.0748, 0], ["Si", "4a", 0.0032, 0.2572, 0.5114], ["Si", "4a", 0.4757, 0.0862, 0.5086], ["As", "4a", 0.113, 0.4244, 0.3856], ["As", "4a", 0.12, 0.1009, 0.3817], ["As", "4a", 0.1243, 0.2542, 0.8923]], "relaxed_in": "r²SCAN", "starting_structure": "a calculated one from the Alexandria database"}, "values": {"refractive_index_at_long_wavelengths": 3.17, "electronic_permittivity": 10.1, "refractive_index_at_589_nm": 3.71, "refractive_index_at_589_nm_by_polarisation": {"along b": 3.62, "at 8° from a": 3.69, "nearly perpendicular to the ab plane": 3.82}, "birefringence_at_long_wavelengths": 0.114, "birefringence_at_589_nm": 0.209, "abbe_number": null, "onset_of_direct_absorption_at_1_per_μm_eV": 1.6, "onset_above_band_gap_eV": 0.37, "onset_of_direct_absorption_at_10_per_μm_eV": 2.43, "direct_absorption_at_589_nm_per_μm": 5.2, "efficiency_of_an_ideal_solar_cell_0.5_μm_thick_by_direct_absorption_percent": 22.1}, "ground_state": {"method": "r²SCAN", "program": "dft", "energy_above_hull_meV_per_atom": 32, "magnetic_order": "none"}, "notes_on_the_results": {"notes": ["Every transition is moved up by 0.36 eV, which makes the least direct gap 1.45 eV, as in HSE06. The band gap in HSE06 is 1.23 eV, and without phonons nothing is absorbed between the two.", "The transition across r²SCAN's least direct gap, at the zone-boundary point k = (0, 1, 0), is forbidden or nearly so: its Kane energy 2|p|²/m is under 0.01 eV. The first transition at that point whose mean Kane energy is 1 eV or more lies 1.66 eV higher.", "Some polarisation reaches 1 per μm at 1.49 eV, and at 1.90 eV all of them do, a spread of 0.40 eV. The first polarisation lies at 11° from c and the last at 34° from a, 84° apart.", "Up to 8 eV, the mean ε₂, smoothed by 0.1 eV, has a peak of 17 at 4.3 eV.", "Light of 589 nm lies above the direct gap, so the index there is the real part of a complex one, which we haven't tested and which can change fast with the wavelength. The mean index rises by 0.5276 from 656 to 486 nm, for an Abbe number of 5.1, which doesn't count, since the crystal absorbs at or near those wavelengths.", "Sunlight (AM1.5G) offers 38.8 mA/cm² above the band gap of 1.23 eV, of which a film 500 nm thick on a mirror, with no reflection at its front, absorbs 26.1 by direct transitions. With only the radiative loss of a perfect absorber with that gap, a film's efficiency would be 22.1%.", "The remaining notes are on the crystal's structure and ground state.", "At its size, the gap in r²SCAN is typically 20 to 40% too narrow, by our tests, and can be under half the real one."]}, "run_times": {"this_property": ["HSE06 single point with band energies (12 atoms, 4×4×4 k-mesh, bands at 1 k-point): 22 s on 16 vCPUs (Intel Xeon).", "r²SCAN single point with independent-particle optics (12 atoms, 135 k-points, 105 bands, k·p interpolation between the k-points): 2.1 min on 4 vCPUs (Intel Xeon).", "r²SCAN single point with independent-particle optics (12 atoms, 135 k-points, 1 k-point for the optics, 18 empty bands): 62 s on 4 vCPUs (Intel Xeon).", "Together these used 19 vCPU-minutes."]}}